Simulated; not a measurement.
{"formula": "K2BaPaTe4", "space_group": "P2/m", "property": "magnetic ground state among collinear orders", "method": {"name": "r²SCAN+rVV10", "program": "dft", "known_error": "On compounds of Ce, Yb and the actinides in our tests, it told rightly whether a magnet has a net moment or is an antiferromagnet in 29 of 41, and gave moments to 30 of 43 that have no magnetic order. Its competing phases and elements may have used any of our builds. Put on one zero, their energies agreed within 0.13 meV per atom in nine of ten, but about one magnetic run in fifty ended in another state."}, "notes": ["The moments are spins alone, and a site's is that within a sphere whose radius is about 0.4 of its atom's shortest bond.", "A label such as Te2 counts that element's sites, in the structure's order.", "The values with spin–orbit coupling rest on a further run, with no atom moved and the spins started along c. All the others leave it out.", "Few compounds of Pa have been made, so a missing competing phase is likelier than usual.", "A partly filled 5f shell has several states in r²SCAN, and a calculation can end in one that is up to 0.1 eV per atom above the lowest, with another gap and another ranking of the magnetic orders.", "The moments on protactinium are the spins alone, without the orbital moment, which opposes the spin and is usually as large or larger. The real moments on protactinium, and their order, may be quite different, or they may vanish.", "The fillings of the 5f orbitals in these states weren't compared, so some of the difference between them may not be a coupling of the spins.", "With moments on an open 5f shell, the gap in r²SCAN+rVV10 was typically one to two thirds of HSE06's in our tests, both without spin–orbit coupling, which may narrow them.", "With spin–orbit coupling a gap in r²SCAN+rVV10 is usually too narrow, so it needn't be nearer the real one than the gap without."], "caution": "Some of these results are doubtful; see the notes after them.", "structure": {"cell": {"a": 8.351, "b": 4.716, "c": 8.477, "beta": 108.39}, "sites": [["K", "1a", 0, 0, 0], ["K", "1e", 0.5, 0.5, 0], ["Ba", "1f", 0, 0.5, 0.5], ["Pa", "1g", 0.5, 0, 0.5], ["Te", "2m", 0.2738, 0, 0.7242], ["Te", "2n", 0.2857, 0.5, 0.2845]], "relaxed_in": "r²SCAN+rVV10", "starting_structure": "a calculated one from the Alexandria database"}, "values": {"magnetic_order": "antiferromagnetic", "kind_of_order_is_decided_in_this_method": true, "net_moment_μB_per_formula_unit": 0.0, "site_moments_μB": {"Pa": [1.06, -1.06], "Te2": [0.03, -0.03]}, "with_spin_orbit": {"sizes_of_spin_moments_μB": {"Pa": 0.97}}, "without_it_on_the_same_k_points": {"sizes_of_spin_moments_μB": {"Pa": 1.06}}, "list_of_orders": [{"order": "the ground state's order (spins opposed in none of the Pa–Pa pairs at 4.68 Å, all at 8.37 Å and none at 8.48 Å)", "energy_meV_per_magnetic_atom": -87}, {"order": "spins opposed in none of the Pa–Pa pairs at 4.68 Å, none at 8.37 Å and all at 8.48 Å", "energy_meV_per_magnetic_atom": -71}, {"order": "spins opposed in none of the Pa–Pa pairs at 4.68 Å, all at 8.37 Å and all at 8.48 Å", "energy_meV_per_magnetic_atom": -54}, {"order": "spins opposed in all of the Pa–Pa pairs at 4.68 Å, none at 8.37 Å and none at 8.48 Å", "energy_meV_per_magnetic_atom": -28}, {"order": "parallel spins", "energy_meV_per_magnetic_atom": 0}]}, "ground_state": {"method": "r²SCAN+rVV10", "program": "dft", "energy_above_hull_meV_per_atom": 29}, "notes_on_the_results": {"notes": ["By their coarse meshes of k-points, the list's energies can be several meV off.", "Spins are parallel out to 4.72 Å, and opposed in all of the Pa–Pa pairs at 8.35 Å and in none at 8.48 Å. The spins form alternating (100) layers, 7.9 Å apart.", "This is the lowest state found from nine collinear starts. The list's distances and energies, per Pa, are from rougher runs with fewer k-points, on the structure relaxed from parallel spins. With the two compared states relaxed and with the full k-points, this state lies 112 meV per Pa below parallel spins. The list leaves out further states, from −26 up. In the list, the state at −71 is a metal."]}}